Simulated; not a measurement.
{"formula": "C6H5N3O4", "space_group": "P-1", "property": "refractive index and optical absorption", "method": {"name": "r²SCAN+rVV10 by independent particles, moved to HSE06's gap, without excitons, local fields, phonons or spin–orbit coupling", "program": "dft", "known_error": "In our tests on three crystals of molecules or rare-gas atoms the refractive index was 6 to 9% too high, partly because their relaxed cells are denser than the measured ones."}, "notes": ["Local fields, which are strong in a molecule or a molecular ion, would lower the index most along its bonds, and can halve the birefringence, though they hardly changed a carbonate's.", "The onsets rest on HSE06's gap, which is too narrow in such crystals, and leave out excitons, which lower a real edge and so take back much of that error, or reverse it. In our two tests, that gap lay 0.3 and 0.4 eV above the measured edge of absorption.", "Coordinates of k are in the reciprocal axes of the conventional cell.", "The remaining notes are on the crystal's structure and ground state.", "In a crystal of molecules, the gap in r²SCAN+rVV10 was typically 35 to 45% narrower than by G₀W₀ in our tests."], "structure": {"cell": {"a": 6.786, "b": 7.683, "c": 13.756, "alpha": 83.5, "beta": 79.36, "gamma": 82.21}, "sites": [["C", "2i", 0.1437, 0.0145, 0.28], ["C", "2i", 0.169, 0.9874, 0.3789], ["C", "2i", 0.1802, 0.8777, 0.2185], ["C", "2i", 0.2288, 0.8194, 0.4184], ["C", "2i", 0.2423, 0.7101, 0.2573], ["C", "2i", 0.2452, 0.3379, 0.7793], ["C", "2i", 0.26, 0.3266, 0.8802], ["C", "2i", 0.2633, 0.6801, 0.3574], ["C", "2i", 0.2832, 0.188, 0.7292], ["C", "2i", 0.3131, 0.1634, 0.9312], ["C", "2i", 0.3415, 0.0282, 0.7801], ["C", "2i", 0.3569, 0.0142, 0.8801], ["H", "2i", 0.1437, 0.5944, 0.8846], ["H", "2i", 0.1427, 0.0972, 0.4241], ["H", "2i", 0.1581, 0.9015, 0.1421], ["H", "2i", 0.2007, 0.4638, 0.7405], ["H", "2i", 0.2709, 0.6015, 0.2107], ["H", "2i", 0.2513, 0.7972, 0.4946], ["H", "2i", 0.2716, 0.1949, 0.6515], ["H", "2i", 0.3158, 0.1538, 1.0097], ["H", "2i", 0.3862, 0.4173, 0.3384], ["H", "2i", 0.395, 0.8862, 0.918], ["O", "2i", 0.009, 0.204, 0.1613], ["O", "2i", 0.0743, 0.3149, 0.2883], ["O", "2i", 0.184, 0.5143, 0.5482], ["O", "2i", 0.1984, 0.6804, 0.0279], ["O", "2i", 0.3166, 0.8753, 0.6495], ["O", "2i", 0.3242, 0.2661, 0.4899], ["O", "2i", 0.3384, 0.4132, 0.0619], ["O", "2i", 0.4767, 0.7389, 0.7639], ["N", "2i", 0.0729, 0.1894, 0.2413], ["N", "2i", 0.2088, 0.4858, 0.9228], ["N", "2i", 0.2527, 0.5265, 0.0092], ["N", "2i", 0.2746, 0.4263, 0.4815], ["N", "2i", 0.3318, 0.5076, 0.3891], ["N", "2i", 0.3807, 0.8715, 0.7273]], "relaxed_in": "r²SCAN+rVV10", "starting_structure": "a measured one from the Crystallography Open Database"}, "values": {"refractive_index_at_long_wavelengths": 1.92, "electronic_permittivity": 3.7, "refractive_index_at_589_nm": 2.06, "refractive_index_at_589_nm_by_polarisation": {"at 20° from a": 1.52, "at 12° from c": 2.14, "at 16° from b": 2.4}, "birefringence_at_long_wavelengths": 0.687, "birefringence_at_589_nm": 0.882, "abbe_number": 7.4, "onset_of_direct_absorption_at_1_per_μm_eV": 3.26, "onset_above_band_gap_eV": 0.01, "onset_of_direct_absorption_at_10_per_μm_eV": 3.31, "direct_absorption_at_589_nm_per_μm": 0, "efficiency_of_an_ideal_solar_cell_0.5_μm_thick_by_direct_absorption_percent": 2.5}, "ground_state": {"method": "r²SCAN+rVV10", "program": "dft", "energy_above_hull_meV_per_atom": 564, "magnetic_order": "none"}, "notes_on_the_results": {"notes": ["Every transition is moved up by 0.80 eV, which makes the least direct gap 3.26 eV, as in HSE06. That is also its band gap, to within 0.02 eV.", "The transition across r²SCAN+rVV10's least direct gap, at the zone-boundary point k = (0.5, 0.5, 0), is weak: its Kane energy 2|p|²/m is 0.50 eV, as a mean over polarisations. The first transition at that point whose mean Kane energy is 1 eV or more lies 0.21 eV higher. But absorption is strong just above that gap, so the transition across the least direct gap doesn't describe the edge.", "Some polarisation reaches 1 per μm at 3.26 eV, and at 3.51 eV all of them do, a spread of 0.24 eV. The first polarisation lies at 12° from c and the last at 16° from a, 88° apart.", "Up to 10 eV, the mean ε₂, smoothed by 0.1 eV, has 6 peaks, of which the lowest in energy and the most prominent are 8.4 at 3.5 eV, 1.8 at 4.7 eV, 3.0 at 5.6 eV and 4.8 at 6.3 eV."]}, "run_times": {"this_property": ["HSE06 single point with band energies (72 atoms, 18 k-points, bands at 6 k-points): 49 s on 32 vCPUs (AMD EPYC).", "r²SCAN+rVV10 single point with independent-particle optics (72 atoms, 24 k-points, 307 bands, k·p interpolation between the k-points): 67 s on 16 vCPUs (Intel Xeon).", "r²SCAN+rVV10 single point with independent-particle optics (72 atoms, 24 k-points, 1 k-point for the optics, 93 empty bands): 24 s on 16 vCPUs (AMD EPYC).", "Together these used 50 vCPU-minutes."]}}